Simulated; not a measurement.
{"property": "core-level binding energies and their shifts (XPS)", "surface": "bare RuAl(110)", "species": "SiH3Cl (chlorosilane), after a reaction on the surface. It is split into SiH (bonded to the surface's Ru), 2 × H (bonded to the surface's Ru) and Cl (bonded to the surface's Al and Ru). Within the adsorbate 2 Si–H and 1 Si–Cl bonds opened.", "structure_from": "r²SCAN+rVV10 in our DFT code relaxed it, after a search with a learned potential. That search was for the whole adsorbate and met this product on the way, so other products may lie lower, and the barrier to it wasn't calculated. In that functional it lies at -4.24 eV from the clean slab and the free adsorbate.", "series": ["Core levels of the products of the adsorption of the chlorosilanes on bare RuAl(110), changing the number of Cl", "Core levels of the products of the adsorption of SiH3Cl on bare silicides and aluminides, changing the compound"], "slab": "The slab was cut from the bulk crystal, with 4 atomic layers. The lowest 2 are held at the bulk's places. Here its cell has 32 Ru, 32 Al, Si, 3 H and Cl in all, on 1.00 nm², which makes 1.00 of the added species per nm².", "definition": "A binding energy is the energy that takes one electron out of that atom's core shell, with the other electrons relaxed and the nuclei held, as in the main line of an X-ray photoelectron spectrum (XPS). It counts from the Fermi level. For a shift from a gas, the clean face's work function is added. A shift is this line less the other, so that a positive one is a higher binding energy. Its initial-state part is the change in the depth of the shell's Kohn–Sham level without a hole, and its final-state part is the rest, which is negative where the hole is better screened. Satellites, multiplets and vibrations are left out.", "method": "Plane-wave PAW DFT in VASP 6.6.1, in r²SCAN, RPBE and PBEsol, all on that one structure, with a cutoff of 450 eV, real-space projectors, Gaussian smearing of 0.15 eV, a Γ-centred 3×3 mesh, and the Coulomb kernel cut off across the vacuum. The PAW files are Ru, Al_GW, Si_GW, H and Cl_GW. Each energy is the difference of two self-consistent total energies, with and without the hole (ΔSCF). The hole is spherical and has no spin, and the rest of the core is frozen. The runs have no spin. The electron goes to the Fermi level. Our own classical correction, for a charge and its mirror image with the calculated dipole, takes out the repulsion of the hole's periodic images. Charges are Bader's, from critic2, and count the hole's own. They're only a rough guide to a shift, since a hole makes its atom's basin swell, and the border between two atoms of one element moves easily. So a species' gain of Bader electrons overstates what the hole draws from the slab, most of all where its atom is bonded to the surface. A bond here is a distance within about 0.4 Å of the sum of two covalent radii. For H that is 0.3 Å, so a line's fragment may be named without an H that bridges to the surface.", "scale": "The calculation gives only differences, so each functional is made to match one measured line of each element, which no shift depends on: Si 2p3/2 at 107.1 eV in SiH4 gas (our estimate from the 107.3 eV that Ozaki et al., 2016 give for Si 2p, which we take for the doublet's centre); Cl 2p3/2 at 207.39 eV in HCl gas (as given by Beach, 1985); Ru 3d5/2 at 280 eV from the Fermi level in ruthenium (as given by the X-Ray Data Booklet); Al 2p3/2 at 72.7 eV from the Fermi level in aluminium (as given by Preobrajenski et al., 2021).", "known_errors": "Our lab check was on faces of metals, clean and with atoms or small molecules. r²SCAN missed 19 measured shifts of the substrate's own top atoms by 0.07 eV on average, or 20% of their mean size (RPBE by 0.06 eV and PBEsol by 0.06 eV), and by 0.1 at most, and had the right sign in 15 of the 15 of 0.2 eV or more. It missed 34 binding energies by 0.20 eV on average, or 0.05% (RPBE by 0.26 eV and PBEsol by 0.27 eV), and by 0.7 at most. In a change of those from one species or surface to another it missed by 0.29 eV, or 23% of the changes' mean size. That met our own marks. It had no case like this one, with such a species on this sort of substrate, so these values' errors may be larger. The scale of Ru and Al is set in a metallic crystal, and carries over to other materials less well. On such scales r²SCAN's binding energies of gases were off from measurements by -0.1 to +0.1 eV for Sn, -1.2 to -0.3 eV for Ti, -1.1 to -0.3 eV for Cr, +0.3 to +0.4 eV for Fe and +0.2 to +0.9 eV for Co (at most 0.3%), and no other element was tested. A distance between such a line and another element's has that error too, and shifts between like compounds should be surer. On the molecules by which we chose the PAW files, r²SCAN's shifts differed on average from those of all-electron PySCF, whose whole core relaxes, by 0.18 eV for Si (7%; 6 molecules; 0.11 eV in the final-state part alone), 0.09 eV for Cl (3%; 7 molecules; 0.03 eV in the final-state part alone), 0.34 eV for Ru (5%; 3 molecules; 0.07 eV in the final-state part alone) and 0.15 eV for Al (6%; 6 molecules; 0.09 eV in the final-state part alone). In tests on Al, Cu or Ru, a line moved by 0.02 eV on average and 0.07 at most with the holes twice as far apart, at the same coverage (6 holes, in PBEsol); by 0.01 eV on average and 0.02 at most with a finer k-mesh (6 holes, in PBEsol); by 0.04 eV on average and 0.14 at most with a cutoff of 600 eV and exact projectors (6 holes, in r²SCAN). At the top of a tall species the holes' distance moved one by 0.11 eV. No thicker slab of a metal was tested. No shift of a surface species from a free molecule was checked against measurements, and such a one also has the error of the face's vacuum level. The lines are for this coverage, and include the field of the species in the other cells. In three PBEsol tests outside metals, a quarter of the coverage moved a line by 0.14 to 0.37 eV, or 14 to 27% of the species' change to the vacuum level. A line also depends on its structure: bonds 0.02 Å shorter moved one molecule's Hf 4f by 0.22 eV.", "substrate": {"about": "Its own lines are of a hole in a supercell of 128 atoms of the bulk crystal, at the slab's calculated lattice. The scales' crystals have lattices of their own, so even a pure metal's line can differ a little from the one that sets its scale.", "binding_energy_eV": {"Ru 3d5/2": {"r²SCAN": 278.67, "RPBE": 278.71, "PBEsol": 278.68}, "Al 2p3/2": {"r²SCAN": 71.62, "RPBE": 71.71, "PBEsol": 71.67}}, "clean_face's_work_function_eV": {"r²SCAN": 4.75, "RPBE": 4.58, "PBEsol": 4.8}, "work_function_with_the_species_in_r²SCAN_eV": 4.74}, "lines": [{"line": "Si 2p3/2", "atom": "Si1", "which_is": "Si in SiH, bonded to H, and to 2 Ru of the surface", "atoms_like_it_with_itself": 1, "bond_lengths_ang": {"H": [1.49], "surface Ru": [2.27, 2.27]}, "height_over_the_clean_face's_outermost_heavy_atom_ang": 1.8, "binding_energy_eV": {"r²SCAN": 99.16, "RPBE": 99.24, "PBEsol": 99.34}, "shifts": [{"from": "free SiH3Cl's Si bonded to 3 H and Cl", "eV": {"r²SCAN": -4.14, "RPBE": -4.15, "PBEsol": -3.86}, "initial-state_part_in_r²SCAN_eV": -0.24, "final-state_part_in_r²SCAN_eV": -3.9}], "in_r²SCAN": {"bader_charge_without_and_with_the_hole_e": [1.14, -0.01], "species'_gain_of_bader_electrons_with_the_hole": 1.8, "correction_for_the_hole's_images_already_included_eV": 0.0}}, {"line": "Cl 2p3/2", "atom": "Cl2", "which_is": "Cl, bonded to Al and 2 Ru of the surface", "atoms_like_it_with_itself": 1, "bond_lengths_ang": {"surface Al": [2.43], "surface Ru": [2.48, 2.49]}, "height_over_the_clean_face's_outermost_heavy_atom_ang": 1.9, "binding_energy_eV": {"r²SCAN": 198.86, "RPBE": 198.92, "PBEsol": 198.98}, "shifts": [{"from": "free SiH3Cl's Cl bonded to Si", "eV": {"r²SCAN": -2.66, "RPBE": -2.72, "PBEsol": -2.5}, "initial-state_part_in_r²SCAN_eV": 0.9, "final-state_part_in_r²SCAN_eV": -3.56}], "in_r²SCAN": {"bader_charge_without_and_with_the_hole_e": [-0.64, -0.12], "species'_gain_of_bader_electrons_with_the_hole": 0.57, "correction_for_the_hole's_images_already_included_eV": -0.01}}, {"line": "Ru 3d5/2", "atom": "Ru3", "which_is": "surface Ru bonded to H, 6 Al and 4 Ru, and to Si of the species", "atoms_like_it_with_itself": 2, "bond_lengths_ang": {"H": [1.76], "Al": [2.57, 2.57, 2.6, 2.61, 2.66, 2.67], "Ru": [2.94, 3.02, 3.05, 3.06], "species Si": [2.27]}, "height_over_the_clean_face's_outermost_heavy_atom_ang": 0.1, "binding_energy_eV": {"r²SCAN": 279.05, "RPBE": 279.07, "PBEsol": 279.01}, "shifts": [{"from": "the substrate's own line", "eV": {"r²SCAN": 0.38, "RPBE": 0.36, "PBEsol": 0.33}, "initial-state_part_in_r²SCAN_eV": 0.27, "final-state_part_in_r²SCAN_eV": 0.11}], "in_r²SCAN": {"bader_charge_without_and_with_the_hole_e": [-1.86, -1.71], "correction_for_the_hole's_images_already_included_eV": 0.0}}, {"line": "Al 2p3/2", "atom": "Al4", "which_is": "surface Al bonded to 6 Ru and 4 Al, and to Cl of the species", "atoms_like_it_with_itself": 1, "bond_lengths_ang": {"Ru": [2.54, 2.54, 2.57, 2.58, 2.66, 2.66], "Al": [2.91, 2.95, 2.95, 3.0], "species Cl": [2.43]}, "height_over_the_clean_face's_outermost_heavy_atom_ang": 0.0, "binding_energy_eV": {"r²SCAN": 72.63, "RPBE": 72.67, "PBEsol": 72.64}, "shifts": [{"from": "the substrate's own line", "eV": {"r²SCAN": 1.02, "RPBE": 0.97, "PBEsol": 0.97}, "initial-state_part_in_r²SCAN_eV": 1.04, "final-state_part_in_r²SCAN_eV": -0.02}], "in_r²SCAN": {"bader_charge_without_and_with_the_hole_e": [2.0, 0.61], "correction_for_the_hole's_images_already_included_eV": 0.0}}, {"line": "Ru 3d5/2", "atom": "Ru5", "which_is": "surface Ru bonded to H, 6 Al and 4 Ru", "atoms_like_it_with_itself": 2, "bond_lengths_ang": {"H": [1.87], "Al": [2.54, 2.57, 2.6, 2.6, 2.6, 2.6], "Ru": [2.94, 2.99, 2.99, 3.01]}, "height_over_the_clean_face's_outermost_heavy_atom_ang": 0.0, "binding_energy_eV": {"r²SCAN": 278.61, "RPBE": 278.65, "PBEsol": 278.62}, "shifts": [{"from": "the substrate's own line", "eV": {"r²SCAN": -0.06, "RPBE": -0.06, "PBEsol": -0.06}, "initial-state_part_in_r²SCAN_eV": 0.06, "final-state_part_in_r²SCAN_eV": -0.12}], "in_r²SCAN": {"bader_charge_without_and_with_the_hole_e": [-1.64, -1.5], "correction_for_the_hole's_images_already_included_eV": 0.0}}, {"line": "Ru 3d5/2", "atom": "Ru6", "which_is": "surface Ru bonded to 6 Al and 4 Ru, and to Cl of the species", "atoms_like_it_with_itself": 2, "bond_lengths_ang": {"Al": [2.52, 2.58, 2.59, 2.59, 2.63, 2.66], "Ru": [2.94, 2.99, 2.99, 3.03], "species Cl": [2.49]}, "height_over_the_clean_face's_outermost_heavy_atom_ang": 0.1, "binding_energy_eV": {"r²SCAN": 278.66, "RPBE": 278.7, "PBEsol": 278.69}, "shifts": [{"from": "the substrate's own line", "eV": {"r²SCAN": 0.0, "RPBE": -0.01, "PBEsol": 0.01}, "initial-state_part_in_r²SCAN_eV": 0.13, "final-state_part_in_r²SCAN_eV": -0.13}], "in_r²SCAN": {"bader_charge_without_and_with_the_hole_e": [-1.55, -1.42], "correction_for_the_hole's_images_already_included_eV": 0.0}}], "agreement_of_the_functionals": {"shifts_whose_sign_they_agree_on": 4, "shifts_whose_sign_they_disagree_on": 0, "other_shifts_within_0.1_eV_of_zero_in_one_or_more": 2, "their_mean_span": "0.11 eV, or 8% of the shifts' mean size"}, "clean_face's_top_atoms'_binding_energies_in_r²SCAN_eV": ["Ru bonded to 6 Al and 4 Ru, 0.0 Å deep: 278.53", "Al bonded to 6 Ru and 4 Al, 0.0 Å deep: 71.71", "Al bonded to 8 Ru and 6 Al, 2.1 Å deep: 71.68", "Ru bonded to 8 Al and 6 Ru, 2.1 Å deep: 278.81"], "structure": {"about": "In Å, with z along the outward normal. The atoms with lines are numbered, and the rest of the species and the slab's nearest atoms follow.", "cell_ang": [[11.907, 0.0, 0.0], [-5.954, 8.42, 0.0], [0.0, 0.0, 20.0]], "atoms": ["Si1 0.00 0.00 0.00", "Cl2 0.00 -3.54 0.14", "Ru3 1.52 0.01 -1.68", "Al4 0.00 -2.06 -1.79", "Ru5 -1.49 -8.46 -1.75", "Ru6 -1.46 -4.28 -1.72", "H -0.01 -0.03 1.49", "H 2.94 -0.38 -0.71", "Ru -1.52 0.01 -1.68", "Ru 1.47 -4.28 -1.72", "Al -2.95 -6.31 -1.81", "Ru -1.48 -2.13 -3.86", "Ru 1.48 -2.13 -3.86", "Al 0.00 -6.41 -1.84", "Al 0.00 -10.55 -1.77", "Al 0.00 -4.25 -3.84", "Al -2.95 -2.16 -1.78", "Al -2.95 -8.45 -3.90", "Al 0.00 -8.46 -3.88", "Al 2.95 -2.16 -1.78", "Al 0.00 2.13 -1.79", "Al -2.96 -4.24 -3.88", "Al 0.00 -0.02 -3.86", "Ru -1.49 -6.34 -3.89", "Ru -1.49 -10.56 -3.87", "Ru 1.50 -8.46 -1.75", "Ru -4.45 -4.22 -1.80", "Ru 1.48 2.08 -3.87", "H -2.94 -0.39 -0.72"]}, "run_times": ["the ground state of a slab in VASP, in PBEsol and then RPBE and then r²SCAN (69 atoms): 1,167 s on 16 vCPUs (AMD EPYC).", "a core hole of a slab in VASP, in PBEsol and then RPBE and then r²SCAN, 6 runs (69 atoms): 735 to 1,542 s each on 16 vCPUs (AMD EPYC, Intel Xeon)."]}